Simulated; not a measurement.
{"formula": "CuInCr4S8", "space_group": "F-43m", "property": "lattice thermal conductivity", "of": {"temperature_K": 300}, "method": {"name": "the phonons' Boltzmann equation with three-phonon, four-phonon and isotope scattering but none by spins, and wave-like tunnelling between branches, on forces from r²SCAN", "program": "The DFT code, phono3py 4.13 and FourPhonon 1.3, with our own scripts for the force constants", "known_error": "In our test of r²SCAN near 300 K on 44 crystals that are bonded in three dimensions, it lay typically 13% above single crystals' measured values and 50% above polycrystals', and one in ten was off by a factor of 2. None of those was a metal or a magnet, or held hydrogen."}, "notes": ["The crystal is taken as perfectly ordered, and any mixing of its elements on one kind of site, as in a solid solution, would usually lower the conductivity, and greatly if their masses differ widely.", "The conductivity is a mean over directions, for the perfect lattice as it is at 0 K, whether or not that survives to this temperature.", "The force constants were fitted to the forces in 28 randomly displaced supercells, with Born charges found by perturbation theory with PBEsol+U, on the crystal as relaxed in that, with a U of 2.8 eV on Cr.", "The strongest bonds set the cubic forces' share, which says little of a loosely held atom.", "The carriers' medians are weighted by the heat that each mode carries, and that of the free path needn't be the product of the other two. These medians follow whichever modes still carry the heat, so more scattering can raise them.", "Branches are counted from the lowest at each wavevector.", "The phonons' mesh has 729 wavevectors, and a listed mode's share of the heat is that of all its equivalent wavevectors together. The modes nearest Γ also stand for the longer waves that the mesh misses, so their shares, and those of the lowest frequencies, depend on the mesh.", "Tunnelling between branches is in the conductivity, and is left out of the shares of the heat and of the medians.", "The grains' walls are taken to scatter every phonon.", "An element's sites are numbered in the order in which the structure lists them.", "The heat capacity and the diffusivity too are the vibrations' alone.", "Wavevectors q are in the reciprocal axes of the conventional cell.", "The remaining notes are on the crystal's structure and ground state.", "r²SCAN can choose the wrong magnetic order, or give one to a crystal that really has none."], "caution": "The crystal's structure or ground state is in some doubt; see the notes after the results.", "structure": {"cell": {"a": 10.073}, "sites": [["Cu", "4a", 0, 0, 0], ["In", "4c", 0.25, 0.25, 0.25], ["Cr", "16e", 0.6304, 0.6304, 0.6304], ["S", "16e", 0.3897, 0.3897, 0.3897], ["S", "16e", 0.8676, 0.8676, 0.8676]], "relaxed_in": "r²SCAN", "starting_structure": "a calculated one from the Materials Cloud three-dimensional crystals database, as copied in the data set Massive Atomic Diversity"}, "values": {"conductivity_W_per_m_K": 13, "isotopically_pure_conductivity_W_per_m_K": 13, "conductivity_in_100_nm_grains_W_per_m_K": 5.3, "frequency_below_which_heat_is_carried_in_100_nm_grains_cm-1": {"50%": 73, "90%": 178}, "percent_of_heat_by_the_lowest_three_branches_in_100_nm_grains": 66, "lattice_thermal_diffusivity_mm2_per_s": 6.3, "isochoric_heat_capacity_MJ_per_m3_K": 2.0, "heat_carriers": {"median_free_path_nm": 170, "median_speed_km_per_s": 2.9, "median_lifetime_ps": 47, "percent_of_heat_capacity_that_carries_half_the_heat": 0.48}, "frequency_below_which_heat_is_carried_cm-1": {"50%": 42, "90%": 146}, "percent_of_heat_by_frequency_cm-1": {"0 to 20": 15, "20 to 40": 32, "40 to 60": 15, "60 to 80": 17, "80 to 100": 5, "100 to 120": 1, "120 to 140": 4, "140 to 160": 4, "160 to 180": 3, "over 180": 4}, "percent_of_heat_by_branch": {"1": 32, "2": 35, "3": 17, "4": 1, "5": 0, "6": 0, "7 to 42": 15}, "modes_that_carry_the_most_heat": [{"branch": 2, "at": "q = (1/9, 1/9, 1/9)", "equivalent_wavevectors": 8, "frequency_cm-1": 19, "speed_km_per_s": 3.0, "lifetime_ps": 340, "percent_of_heat": 7.7}, {"branch": 1, "at": "q = (1/9, 1/9, 1/9)", "equivalent_wavevectors": 8, "frequency_cm-1": 19, "speed_km_per_s": 3.0, "lifetime_ps": 340, "percent_of_heat": 7.7}, {"branch": 3, "at": "q = (1/9, 1/9, 1/9)", "equivalent_wavevectors": 8, "frequency_cm-1": 39, "speed_km_per_s": 6.0, "lifetime_ps": 62, "percent_of_heat": 5.8}, {"branch": 1, "at": "q = (2/9, 0, 0)", "equivalent_wavevectors": 6, "frequency_cm-1": 25, "speed_km_per_s": 3.2, "lifetime_ps": 300, "percent_of_heat": 5.7}, {"branch": 2, "at": "q = (2/9, 0, 0)", "equivalent_wavevectors": 6, "frequency_cm-1": 25, "speed_km_per_s": 3.2, "lifetime_ps": 300, "percent_of_heat": 5.7}, {"branch": 2, "at": "q = (1/3, 1/9, 1/9)", "equivalent_wavevectors": 24, "frequency_cm-1": 39, "speed_km_per_s": 2.9, "lifetime_ps": 79, "percent_of_heat": 3.8}, {"branch": 1, "at": "q = (1/3, 1/9, 1/9)", "equivalent_wavevectors": 24, "frequency_cm-1": 38, "speed_km_per_s": 3.1, "lifetime_ps": 67, "percent_of_heat": 3.7}, {"branch": 2, "at": "q = (2/9, 2/9, 0)", "equivalent_wavevectors": 12, "frequency_cm-1": 35, "speed_km_per_s": 3.3, "lifetime_ps": 100, "percent_of_heat": 3.2}], "heat_capacity_weighted_anharmonic_linewidth_percent_of_frequency": 0.81, "cubic_forces_at_classical_thermal_displacements_percent_of_harmonic": 17, "four_phonon_percent_of_heat_carrying_phonons_scattering": 8, "tunnelling_percent_of_conductivity": 2}, "ground_state": {"method": "r²SCAN", "program": "dft", "energy_above_hull_meV_per_atom": 0, "magnetic_order": "antiferromagnetic"}, "notes_on_the_results": {"notes": ["The forces are those of the antiferromagnetic state that was calculated, at 0 K. Its spins then have less symmetry than the crystal, so the fit averages the force constants over their domains, and misses the harmonic forces by 4.4%. Heat that the spins carry is left out, and so is their scattering of phonons. That scattering would lower the lattice's part, above all where the spins are disordered. In our test at 300 K, MnF₂, MnO and MnTe, and NiO and Fe₂O₃ with a U, came out at 0.7 to 1.4 times their measured conductivities, but Cr₂O₃ at 3.4 times.", "The conductivity would be 9% higher without four-phonon scattering, and unchanged in the relaxation-time approximation.", "Our own correction for the longest sound waves, which phono3py's mesh samples poorly, gives 16% of the conductivity.", "Tunnelling isn't calculated again for the mean values without four-phonon scattering, with one isotope of each element and in grains, but is held at 0.20 W/(m K).", "By the fitted force constants, the lowest optical mode at Γ is 106 cm⁻¹, with 63% of its kinetic energy on In, 18% on S (11% on S1) and 13% on Cr; and the lowest mode of the waves that double the cell, at L, is 68 cm⁻¹, moving the atoms mostly across the wavevector, with 36% of its kinetic energy on S (21% on S1 and 15% on S2), 31% on In and 29% on Cr.", "A separate calculation of its harmonic spectrum, by frozen waves, found no imaginary mode at its own wavevectors.", "The remaining notes are on the crystal's structure and ground state.", "In its magnetic order, a distortion strains the crystal by up to 0.3% and shifts atoms by up to 0.01 Å, which is averaged out in the structure that is given.", "Without a U, the gap in r²SCAN of a compound with moments on an open d shell can be several times too narrow."]}, "run_times": {"this_property": ["Drawing of randomly displaced supercells: 1 s on 4 vCPUs (AMD EPYC).", "r²SCAN single point, 21 runs (spin-polarised): from 32 s (112 atoms, 4 k-points) to 3.6 min (140 atoms, 12 k-points) on 16 vCPUs, summing to 32 min.", "r²SCAN single point, 6 runs (spin-polarised): from 78 s to 4.9 min (both of those: 112 atoms, 4 k-points) on 4 vCPUs, summing to 14 min.", "r²SCAN single point, 5 runs (spin-polarised): from 4 s (112 atoms, 3 k-points) to 6 s (84 atoms, 18 k-points) on one H100 GPU, summing to 21 s.", "PBEsol+U single point, 3 runs (28 atoms, spin-polarised): from 20 s (36 k-points) to 1.9 min (128 k-points) on 4 vCPUs (Intel Xeon), summing to 3.1 min.", "PBEsol+U relaxation (28 atoms, 36 k-points, spin-polarised, 6 steps): 29 s on 16 vCPUs (AMD EPYC).", "PBEsol+U single point with band energies (28 atoms, 72 k-points, bands at 45 k-points, spin-polarised): 38 s on 16 vCPUs (AMD EPYC).", "PBEsol+U single point with band energies, 2 runs (28 atoms, 72 k-points, spin-polarised): 85 s (bands at 14 k-points) and 2.5 min (bands at 5 k-points) on 4 vCPUs.", "PBEsol+U DFPT permittivity and Born charges with their ground state (28 atoms, 75 k-points, 384-point k-mesh for the field's response in a reduced basis, spin-polarised): 8.3 min on 32 vCPUs (Intel Xeon).", "phono3py and FourPhonon, phonon Boltzmann transport with three-phonon scattering and randomly sampled four-phonon processes, after a fit of force constants to given forces (14 atoms, 729 three-phonon q-points): 97 s on 16 vCPUs (AMD EPYC).", "Together these used 15 vCPU-hours and 21 s of an H100."]}}